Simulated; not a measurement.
{"formula": "NdTeCl", "space_group": "P4/nmm", "property": "band gap under pressure", "method": {"name": "r²SCAN+rVV10, from cells of slightly less and more volume with the shape and atoms relaxed, at 0 K", "program": "our DFT code", "known_error": "In our tests of r²SCAN on nine mostly stiff crystals without moments, the gap's dE/d ln V was on average 1.0 eV from the measured one and its dE/dP 7 meV per GPa, though a soft crystal's error per GPa can be many times that; none of those tests used our PAW files with 4f in the core."}, "notes": ["With 4f held in the core, the band edges are those of the other electrons, and the real crystal may have a 4f level between them.", "The slopes leave out spin–orbit coupling, which can change them.", "The remaining notes are on the crystal's structure and ground state.", "Nd is calculated as trivalent, with its 4f electrons held in the core, so their moment and levels are left out. Its PAW file is pslibrary's, regenerated with an added f projector that was set by agreement with VASP.", "With spin–orbit coupling a gap in r²SCAN+rVV10 is usually too narrow, so it needn't be nearer the real one than the gap without.", "The ground state's values with spin–orbit coupling are our DFT code's without it, plus the changes that VASP finds in r²SCAN, since our DFT code can't add it with our PAW files that hold 4f electrons in the core."], "caution": "The crystal's structure or ground state is in some doubt; see the notes after the results.", "structure": {"origin_choice": 2, "cell": {"a": 4.453, "c": 8.188}, "sites": [["Nd", "2c", 0.25, 0.25, 0.2393], ["Te", "2c", 0.25, 0.25, 0.6357], ["Cl", "2a", 0.75, 0.25, 0]], "relaxed_in": "r²SCAN+rVV10", "starting_structure": "a calculated one from the Materials Project"}, "values": {"gap_slope_with_pressure_meV_per_GPa": -39.3, "gap_slope_with_log_volume_eV": 2.63, "least_direct_gap_slope_with_log_volume_eV": 2.63, "hydrostatic_bulk_modulus_GPa": 66.9}, "ground_state": {"method": "r²SCAN+rVV10", "program": "our DFT code", "energy_above_hull_meV_per_atom": 0, "band_gap_eV": 0.72, "band_gap_with_spin_orbit_eV": 0.41, "magnetic_order_without_4f_moments": "none"}, "notes_on_the_results": {"notes": ["With 2% less and more volume (steps of 0.02 in ln V), and the shape and atoms relaxed, the pressure changes by +1.40 and −1.28 GPa, which is a bulk modulus of 66.9 GPa. Each 1% of volume changes a by 0.35% and c by 0.30%.", "The r²SCAN+rVV10 gap changes by −54 meV when squeezed and by +51 meV when stretched, so dE/d ln V is 2.63 eV and dE/dP is −39.3 meV per GPa.", "The gap stays direct, so the least direct gap has nearly the same slope.", "The remaining notes are on the crystal's structure and ground state.", "The ground state's band edges weren't searched for again with spin–orbit coupling, so its gap with that may be too wide.", "At its size, the gap in r²SCAN+rVV10 is typically 20 to 40% too narrow, by our tests, and can be under half the real one."]}, "run_times": {"this_property": ["Our DFT code, r²SCAN+rVV10 relaxation in a fixed cell, 5 runs (6 atoms, 216 k-points): from 10 s (2 steps) to 22 s (4 steps) on 4 vCPUs (AMD EPYC), summing to 81 s.", "Our DFT code, r²SCAN+rVV10 single point with band energies, 3 runs (6 atoms, bands at 24 k-points): from 9 s (150 k-points) to 10 s (128 k-points) on 4 vCPUs (AMD EPYC), summing to 28 s.", "Together these used 7.3 vCPU-minutes."]}}